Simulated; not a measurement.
{"formula": "Sr4TeSe3", "space_group": "P2/c", "property": "lattice thermal conductivity", "of": {"temperature_K": 300}, "method": {"name": "the phonons' Boltzmann equation with three-phonon, four-phonon and isotope scattering, and wave-like tunnelling between branches, on forces from r²SCAN+rVV10", "program": "The DFT code, phono3py 4.13 and FourPhonon 1.3, with our own scripts for the force constants", "known_error": "In our test of r²SCAN near 300 K on 44 crystals that are bonded in three dimensions, it lay typically 13% above single crystals' measured values and 50% above polycrystals', and one in ten was off by a factor of 2."}, "notes": ["Te and Se are ordered here on sites with like surroundings, over which a real sample may mix them at random. The conductivity is the ordered model's. Scattering by disorder is left out, so the disordered alloy's may be several times lower, above all where it mixes unlike masses.", "The conductivity is a mean over directions, for the perfect lattice as it is at 0 K, whether or not that survives to this temperature.", "The force constants were fitted to the forces in 86 randomly displaced supercells, with Born charges found by perturbation theory with r²SCAN.", "The strongest bonds set the cubic forces' share, which says little of a loosely held atom.", "The carriers' medians are weighted by the heat that each mode carries, and that of the free path needn't be the product of the other two. These medians follow whichever modes still carry the heat, so more scattering can raise them.", "Branches are counted from the lowest at each wavevector.", "The phonons' mesh has 567 wavevectors, and a listed mode's share of the heat is that of all its equivalent wavevectors together. The modes nearest Γ also stand for the longer waves that the mesh misses, so their shares, and those of the lowest frequencies, depend on the mesh.", "Tunnelling between branches is in the conductivity, and is left out of the shares of the heat and of the medians.", "This cell is nearly made up of copies of a smaller one, whose branches it folds together, so tunnelling's share isn't settled. In our test, on structures that a learned potential relaxed and with its forces, practically pure MgO, Si and AlN in cells of 16 to 64 atoms got 11 to 25% less conductivity than in their own cells, and up to 22% of it counted as tunnelling, against under 1%.", "An element's sites are numbered in the order in which the structure lists them.", "Wavevectors q are in the reciprocal axes of the conventional cell.", "The values leave out spin–orbit coupling.", "The remaining notes are on the crystal's structure and ground state.", "The gap in r²SCAN+rVV10 is typically 20 to 30% too narrow, by our tests.", "With spin–orbit coupling a gap in r²SCAN+rVV10 is usually too narrow, so it needn't be nearer the real one than the gap without."], "values": {"conductivity_W_per_m_K": 6.1, "conductivity_by_axis_W_per_m_K": {"a": 6.3, "b": 5.8, "c": 6.4}, "principal_conductivities_W_per_m_K": [5.8, 5.9, 6.6], "isotopically_pure_conductivity_W_per_m_K": 6.2, "conductivity_in_100_nm_grains_W_per_m_K": 4.0, "conductivity_by_axis_within_one_100_nm_grain_W_per_m_K": {"a": 4.2, "b": 3.8, "c": 4.2}, "frequency_below_which_heat_is_carried_in_100_nm_grains_cm-1": {"50%": 63, "90%": 107}, "percent_of_heat_by_the_lowest_three_branches_in_100_nm_grains": 44, "lattice_thermal_diffusivity_mm2_per_s": 4.9, "isochoric_heat_capacity_MJ_per_m3_K": 1.26, "heat_carriers": {"median_free_path_nm": 38, "median_speed_km_per_s": 2.0, "median_lifetime_ps": 17, "percent_of_heat_capacity_that_carries_half_the_heat": 3.3}, "frequency_below_which_heat_is_carried_cm-1": {"50%": 53, "90%": 99}, "percent_of_heat_by_frequency_cm-1": {"0 to 20": 14, "20 to 40": 20, "40 to 60": 25, "60 to 80": 22, "80 to 100": 10, "100 to 120": 5, "over 120": 4}, "percent_of_heat_by_branch": {"1": 28, "2": 15, "3": 16, "4": 6, "5": 5, "6": 4, "7 to 48": 27}, "modes_that_carry_the_most_heat": [{"branch": 1, "at": "q = (0, 1/7, 0)", "equivalent_wavevectors": 2, "frequency_cm-1": 11, "speed_km_per_s": 2.1, "lifetime_ps": 560, "percent_of_heat": 2.4}, {"branch": 1, "at": "q = (1/9, 0, −1/9)", "equivalent_wavevectors": 2, "frequency_cm-1": 12, "speed_km_per_s": 2.0, "lifetime_ps": 520, "percent_of_heat": 1.9}, {"branch": 2, "at": "q = (1/9, 0, −1/9)", "equivalent_wavevectors": 2, "frequency_cm-1": 12, "speed_km_per_s": 2.0, "lifetime_ps": 520, "percent_of_heat": 1.9}, {"branch": 3, "at": "q = (1/9, 0, 0)", "equivalent_wavevectors": 2, "frequency_cm-1": 20, "speed_km_per_s": 3.9, "lifetime_ps": 110, "percent_of_heat": 1.5}, {"branch": 3, "at": "q = (0, 0, 1/9)", "equivalent_wavevectors": 2, "frequency_cm-1": 20, "speed_km_per_s": 3.9, "lifetime_ps": 110, "percent_of_heat": 1.5}, {"branch": 1, "at": "q = (1/9, 1/7, 1/9)", "equivalent_wavevectors": 4, "frequency_cm-1": 20, "speed_km_per_s": 2.0, "lifetime_ps": 240, "percent_of_heat": 1.2}, {"branch": 1, "at": "q = (1/9, 1/7, 0)", "equivalent_wavevectors": 4, "frequency_cm-1": 16, "speed_km_per_s": 2.2, "lifetime_ps": 150, "percent_of_heat": 1.2}, {"branch": 1, "at": "q = (0, 1/7, 1/9)", "equivalent_wavevectors": 4, "frequency_cm-1": 16, "speed_km_per_s": 2.2, "lifetime_ps": 140, "percent_of_heat": 1.1}], "heat_capacity_weighted_anharmonic_linewidth_percent_of_frequency": 0.83, "cubic_forces_at_classical_thermal_displacements_percent_of_harmonic": 18, "four_phonon_percent_of_heat_carrying_phonons_scattering": 11, "tunnelling_percent_of_conductivity": null}, "structure": {"cell": {"a": 7.779, "b": 8.989, "c": 7.776, "beta": 109.5}, "sites": [["Sr", "4g", 0.2522, 0.1184, 0.0073], ["Sr", "4g", 0.2626, 0.3679, 0.4981], ["Te", "2e", 0, 0.6256, 0.25], ["Se", "2e", 0, 0.1233, 0.25], ["Se", "2f", 0.5, 0.3731, 0.25], ["Se", "2f", 0.5, 0.8769, 0.25]], "relaxed_in": "r²SCAN+rVV10", "starting_structure": "a calculated one from the Alexandria database"}, "ground_state": {"method": "r²SCAN+rVV10", "program": "dft", "energy_above_hull_meV_per_atom": 17, "magnetic_order": "none"}, "notes_on_the_results": {"notes": ["The direction of the lowest principal value lies along b.", "The conductivity would be 17% higher without four-phonon scattering, and 1% lower in the relaxation-time approximation.", "Our own correction for the longest sound waves, which phono3py's mesh samples poorly, gives 7% of the conductivity.", "The grains' walls are taken to scatter every phonon. The conductivity in grains includes 0.31 W/(m K) of tunnelling, which was calculated again with the walls' scattering added to the modes' widths. The values by axis within one grain include tunnelling.", "Tunnelling isn't calculated again for the mean values without four-phonon scattering and with one isotope of each element, but is held at 0.31 W/(m K).", "By the fitted force constants, the lowest optical mode at Γ is 61 cm⁻¹, with 46% of its kinetic energy on Sr (28% on Sr2 and 18% on Sr1), 32% on Te and 22% on Se (10% on Se3); and the lowest mode of the waves that double the cell, at q = (0, 1/2, 0), is 37 cm⁻¹, with 45% of its kinetic energy on Sr (39% on Sr2), 33% on Te and 22% on Se (17% on Se2). Under 40 cm⁻¹ the fit can be off by tens of cm⁻¹, and can hide a weak instability. A mode can be low because its atoms are heavy, so these shares needn't show which atom is held most loosely.", "A separate calculation of its harmonic spectrum, by frozen waves, found no imaginary mode at its own wavevectors."]}, "run_times": {"this_property": ["Drawing of randomly displaced supercells: 2 s on 4 vCPUs (AMD EPYC).", "r²SCAN+rVV10 single point, 90 runs: from 9 s (48 atoms, 4 k-points) to 1.7 min (48 atoms, 18 k-points) on 16 vCPUs, summing to 49 min.", "r²SCAN DFPT permittivity and Born charges with their ground state (16 atoms, 36 k-points, further k-points of its own for the field's response): 1.8 min on 16 vCPUs (Intel Xeon).", "phono3py and FourPhonon, phonon Boltzmann transport with three-phonon scattering and randomly sampled four-phonon processes, after a fit of force constants to given forces (16 atoms, 567 three-phonon q-points): 6.2 min on 16 vCPUs (Intel Xeon).", "Together these used 15 vCPU-hours."]}}